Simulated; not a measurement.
{"property": "core-level binding energies and their shifts (XPS)", "surface": "bare C54-TiSi₂(001)", "species": "AsH3 (arsine), adsorbed whole. Its As is bonded to 1 Ti of the surface.", "structure_from": "r²SCAN+rVV10 in our DFT code relaxed it, after a search with a learned potential. It's the lowest structure found in which the adsorbate stays whole, but the search also met a lower product of a reaction. In that functional it lies at -0.96 eV from the clean slab and the free adsorbate.", "series": ["Core levels after adsorption of the hydrides of Ge, As, Se and Br on bare C54-TiSi₂(001), changing the element", "Core levels after adsorption of the hydrides of group 15 on bare C54-TiSi₂(001), changing the element", "Core levels after adsorption of the compounds MH3 on bare C54-TiSi₂(001), changing the central atom M", "Core levels after adsorption of AsH3 on bare silicides and aluminides, changing the compound"], "slab": "The slab was cut from the bulk crystal, with 4 atomic layers. The lowest 2 are held at the bulk's places. Here its cell has 32 Ti, 64 Si, As and 3 H in all, on 1.57 nm², which makes 0.64 of the added species per nm². This four-layer slab takes a slight (2×1) distortion, which is calculated and not a measured one. The clean face is metastable, as a rearranged form of a slab of 96 atoms lies about 1.1 eV lower in r²SCAN+rVV10.", "definition": "A binding energy is the energy that takes one electron out of that atom's core shell, with the other electrons relaxed and the nuclei held, as in the main line of an X-ray photoelectron spectrum (XPS). It counts from the Fermi level. For a shift from a gas, the clean face's work function is added. A shift is this line less the other, so that a positive one is a higher binding energy. Its initial-state part is the change in the depth of the shell's Kohn–Sham level without a hole, and its final-state part is the rest, which is negative where the hole is better screened. Satellites, multiplets and vibrations are left out.", "method": "Plane-wave PAW DFT in VASP 6.6.1, in r²SCAN, RPBE and PBEsol, all on that one structure, with a cutoff of 450 eV, real-space projectors, Gaussian smearing of 0.15 eV, a Γ-centred 3×3 mesh, and the Coulomb kernel cut off across the vacuum. The PAW files are Ti_sv, Si_GW, As_GW and H. Each energy is the difference of two self-consistent total energies, with and without the hole (ΔSCF). The hole is spherical and has no spin, and the rest of the core is frozen. The runs have no spin. The electron goes to the Fermi level. Our own classical correction, for a charge and its mirror image with the calculated dipole, takes out the repulsion of the hole's periodic images. Charges are Bader's, from critic2, and count the hole's own. They're only a rough guide to a shift, since a hole makes its atom's basin swell, and the border between two atoms of one element moves easily. So a species' gain of Bader electrons overstates what the hole draws from the slab, most of all where its atom is bonded to the surface. A bond here is a distance within about 0.4 Å of the sum of two covalent radii.", "scale": "The calculation gives only differences, so each functional is made to match one measured line of each element, which no shift depends on: As 3d5/2 at 41.7 eV from the Fermi level in arsenic (as given by the X-Ray Data Booklet); Ti 2p3/2 at 453.8 eV from the Fermi level in titanium (as given by the X-Ray Data Booklet); Si 2p3/2 at 107.1 eV in SiH4 gas (our estimate from the 107.3 eV that Ozaki et al., 2016 give for Si 2p, which we take for the doublet's centre).", "known_errors": "Our lab check was on faces of metals, clean and with atoms or small molecules. r²SCAN missed 19 measured shifts of the substrate's own top atoms by 0.07 eV on average, or 20% of their mean size (RPBE by 0.06 eV and PBEsol by 0.06 eV), and by 0.1 at most, and had the right sign in 15 of the 15 of 0.2 eV or more. It missed 34 binding energies by 0.20 eV on average, or 0.05% (RPBE by 0.26 eV and PBEsol by 0.27 eV), and by 0.7 at most. In a change of those from one species or surface to another it missed by 0.29 eV, or 23% of the changes' mean size. That met our own marks. It had no case like this one, with such a species on this sort of substrate, so these values' errors may be larger. The scale of As and Ti is set in a metallic crystal, and carries over to other materials less well. On such scales r²SCAN's binding energies of gases were off from measurements by -0.1 to +0.1 eV for Sn, -1.2 to -0.3 eV for Ti, -1.1 to -0.3 eV for Cr, +0.3 to +0.4 eV for Fe and +0.2 to +0.9 eV for Co (at most 0.3%), and no other element was tested. A distance between such a line and another element's has that error too, and shifts between like compounds should be surer. On the molecules by which we chose the PAW files, r²SCAN's shifts differed on average from those of all-electron PySCF, whose whole core relaxes, by 0.07 eV for As (3%; 3 molecules; 0.03 eV in the final-state part alone), 0.09 eV for Ti (3%; 3 molecules; 0.10 eV in the final-state part alone) and 0.18 eV for Si (7%; 6 molecules; 0.11 eV in the final-state part alone). In tests on Al, Cu or Ru, a line moved by 0.02 eV on average and 0.07 at most with the holes twice as far apart, at the same coverage (6 holes, in PBEsol); by 0.01 eV on average and 0.02 at most with a finer k-mesh (6 holes, in PBEsol); by 0.04 eV on average and 0.14 at most with a cutoff of 600 eV and exact projectors (6 holes, in r²SCAN). At the top of a tall species the holes' distance moved one by 0.11 eV. No thicker slab of a metal was tested. No shift of a surface species from a free molecule was checked against measurements, and such a one also has the error of the face's vacuum level. The lines are for this coverage, and include the field of the species in the other cells. In three PBEsol tests outside metals, a quarter of the coverage moved a line by 0.14 to 0.37 eV, or 14 to 27% of the species' change to the vacuum level. A line also depends on its structure: bonds 0.02 Å shorter moved one molecule's Hf 4f by 0.22 eV.", "substrate": {"about": "Its own lines are of a hole in a supercell of 108 atoms of the bulk crystal, at the slab's calculated lattice. The scales' crystals have lattices of their own, so even a pure metal's line can differ a little from the one that sets its scale.", "binding_energy_eV": {"Ti 2p3/2": {"r²SCAN": 453.35, "RPBE": 453.39, "PBEsol": 453.36}, "Si 2p3/2": {"r²SCAN": 98.97, "RPBE": 99.08, "PBEsol": 99.16}}, "clean_face's_work_function_eV": {"r²SCAN": 3.76, "RPBE": 3.66, "PBEsol": 3.84}, "work_function_with_the_species_in_r²SCAN_eV": 3.52}, "lines": [{"line": "As 3d5/2", "atom": "As1", "which_is": "As in AsH3, bonded to 3 H, and to Ti of the surface", "atoms_like_it_with_itself": 1, "bond_lengths_ang": {"H": [1.51, 1.51, 1.51], "surface Ti": [2.68]}, "height_over_the_clean_face's_outermost_heavy_atom_ang": 2.6, "binding_energy_eV": {"r²SCAN": 43.01, "RPBE": 42.94, "PBEsol": 42.88}, "shifts": [{"from": "free AsH3's As bonded to 3 H", "eV": {"r²SCAN": -2.17, "RPBE": -2.32, "PBEsol": -2.18}, "initial-state_part_in_r²SCAN_eV": 0.92, "final-state_part_in_r²SCAN_eV": -3.09}], "in_r²SCAN": {"bader_charge_without_and_with_the_hole_e": [0.62, 0.33], "species'_gain_of_bader_electrons_with_the_hole": 0.71, "correction_for_the_hole's_images_already_included_eV": -0.01}}, {"line": "Ti 2p3/2", "atom": "Ti2", "which_is": "surface Ti bonded to 8 Si, and to As of the species", "atoms_like_it_with_itself": 1, "bond_lengths_ang": {"Si": "2.53 to 2.88", "species As": [2.68]}, "height_over_the_clean_face's_outermost_heavy_atom_ang": 0.0, "binding_energy_eV": {"r²SCAN": 453.73, "RPBE": 453.74, "PBEsol": 453.71}, "shifts": [{"from": "the substrate's own line", "eV": {"r²SCAN": 0.38, "RPBE": 0.35, "PBEsol": 0.35}, "initial-state_part_in_r²SCAN_eV": 0.68, "final-state_part_in_r²SCAN_eV": -0.3}], "in_r²SCAN": {"bader_charge_without_and_with_the_hole_e": [1.24, 0.82], "correction_for_the_hole's_images_already_included_eV": 0.0}}], "agreement_of_the_functionals": {"shifts_whose_sign_they_agree_on": 2, "shifts_whose_sign_they_disagree_on": 0, "their_mean_span": "0.09 eV, or 7% of the shifts' mean size"}, "clean_face's_top_atoms'_binding_energies_in_r²SCAN_eV": ["Ti bonded to 8 Si, 0.1 Å deep: 453.74", "Ti bonded to 10 Si, 2.2 Å deep: 453.35", "Ti bonded to 10 Si, 2.1 Å deep: 453.68"], "structure": {"about": "In Å, with z along the outward normal. The atoms with lines are numbered, and the rest of the species and the slab's nearest atoms follow.", "cell_ang": [[12.547, 0.0, 0.0], [-1.763, 12.492, 0.0], [0.0, 0.0, 20.0]], "atoms": ["As1 0.00 0.00 0.00", "Ti2 -0.03 0.01 -2.68", "H 1.14 0.56 0.82", "H -1.09 0.71 0.76", "H -0.09 -1.31 0.75", "Si 0.38 -1.30 -4.81", "Si -0.56 1.33 -4.84", "Si -0.91 2.46 -2.72", "Si -1.93 -1.92 -2.66", "Si 2.66 -0.70 -2.72", "Si -2.80 0.47 -2.66", "Si 0.81 -2.68 -2.64", "Si 1.61 2.38 -2.73", "Ti 2.13 0.84 -4.76", "Ti -2.35 -0.72 -4.87"]}, "run_times": ["the ground state of a slab in VASP, in PBEsol and then RPBE and then r²SCAN (100 atoms): 3,890 s on 16 vCPUs (AMD EPYC).", "a core hole of a slab in VASP, in PBEsol and then RPBE and then r²SCAN, 2 runs (100 atoms): 3,450 to 4,019 s each on 16 vCPUs (AMD EPYC)."]}